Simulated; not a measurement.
{"formula": "Y2Sc2Ir7Ge6", "space_group": "Im-3m", "property": "random alloy", "of": {"alloy": "(Y1-xScx)4Ir7Ge6", "x": 0.5}, "method": {"name": "r²SCAN on a special quasirandom cell of 68 atoms, at 0 K and without the entropy of mixing", "program": "The DFT code, and icet 4.0 for the arrangement", "known_error": "We have no test on such alloys, and in our tests on eight alloys of two metals, the mixing energy missed the measured or fitted one by 17 meV per atom on average, and by 48 in Cu–Au."}, "notes": ["Neither end member was found to have moments, and the cell was calculated without spin.", "The distances are means over each shared site's 12 nearest atoms.", "The formation energy is relative to hcp Sc (ferromagnetic in r²SCAN, unlike the real metal; the moments lower that metal by about 40 meV per Sc atom), hcp Y (ferromagnetic in r²SCAN, unlike the real metal; the moments lower that metal by about 40 meV per Y atom), fcc Ir and diamond Ge."], "values": {"mixing_energy_meV_per_atom": 5.1, "interaction_parameter_eV_per_shared_site": 0.087, "formation_energy_eV_per_atom": -0.929, "density_g_per_cm3": 12.1, "volume_Å3_per_atom": 16.54, "volume_above_vegards_law_percent": 0.0, "mean_nearest_neighbour_distances_Å": {"Y–Ir": 2.95, "Y–Ge": 2.98, "Sc–Ir": 2.89, "Sc–Ge": 2.95}}, "structure": {"cell": {"a": 8.253}, "sites": [[{"Y": 0.5, "Sc": 0.5}, "8c", 0.25, 0.25, 0.25], ["Ir", "2a", 0, 0, 0], ["Ir", "12d", 0.25, 0, 0.5], ["Ge", "12e", 0.3162, 0, 0]], "relaxed_in": "r²SCAN", "starting_structure": "one between the relaxed Y4Ir7Ge6 and Sc4Ir7Ge6, both begun in the structure of Y4Ir7Ge6, which is a calculated one from the Open Quantum Materials Database"}, "ground_state": {"method": "r²SCAN", "program": "dft", "energy_above_hull_meV_per_atom": 5}, "notes_on_the_results": {"notes": ["The mixing energy takes the end members on the cell's own k-points, and would be 5.4 meV per atom with them on their usual meshes. In our tests on small cells of metals, the k-points left errors of up to 4 meV per atom in the mixing energy.", "The structure is the supercell's average, in Y4Ir7Ge6's symmetry, and the atoms lie up to 0.09 Å from its sites. A learned potential took the relaxation's first steps, and DFT finished it."]}, "run_times": {"this_property": ["r²SCAN single point, 5 runs (17 atoms): from 6 s (5×5×5 k-mesh, light settings) to 11 s (5×5×5 k-mesh, spin-polarised, light settings) on 4 vCPUs (AMD EPYC), summing to 45 s.", "r²SCAN relaxation (17 atoms, 5×5×5 k-mesh, 5 steps): 9 s on 16 vCPUs (AMD EPYC).", "r²SCAN single point with band energies (17 atoms, 6×6×6 k-mesh, bands at 47 k-points): 9 s on 16 vCPUs (AMD EPYC).", "r²SCAN single point with density of states (17 atoms, 4×4×4 k-mesh, 8×8×8 k-mesh for the density of states): 18 s on 4 vCPUs (AMD EPYC).", "r²SCAN+SOC single point with density of states (17 atoms, 4×4×4 k-mesh, 8×8×8 k-mesh for the density of states): 19 s on 16 vCPUs (AMD EPYC).", "The learned potential PET-MAD, first guess at the structure, which DFT may not use (17 atoms): 10 s on 4 vCPUs (AMD EPYC).", "r²SCAN single point, 11 runs (17 atoms): from 9 s (5×5×5 k-mesh, light settings) to 34 s (5×5×5 k-mesh, spin-polarised, light settings) on 4 vCPUs (AMD EPYC), summing to 3.0 min.", "r²SCAN single point, 4 runs: from 15 s (34 atoms, 54 k-points, spin-polarised, light settings) to 4.3 min (68 atoms, 108 k-points) on 16 vCPUs, summing to 5.2 min.", "r²SCAN relaxation, 2 runs (4 steps): 9 s (17 atoms, 6×6×6 k-mesh) and 4.4 min (68 atoms, 60 k-points) on 16 vCPUs (AMD EPYC).", "r²SCAN single point with band energies (17 atoms, 6×6×6 k-mesh, bands at 50 k-points): 11 s on 16 vCPUs (AMD EPYC).", "The learned potential PET-MAD, relaxations of the shaken end members, with the choice of their supercell (68 atoms): 66 s on 4 vCPUs (AMD EPYC).", "icet and the learned potential PET-MAD, search for a special quasirandom structure, and its relaxation to start DFT from (68 atoms): 51 s on 4 vCPUs (AMD EPYC).", "Together these used 3.2 vCPU-hours.", "Of these, the runs added for a random alloy's supercell (methods run: r²SCAN, a learned potential) used 3.1 vCPU-hours.", "A calculation may also rest on runs that weren't added for it.", "Its runs, timed or not, include those on its pure end members."]}}